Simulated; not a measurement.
{"formula": "Hf4RuIr3", "space_group": "I4/mmm", "property": "plasma frequency and Fermi velocity", "method": {"name": "r²SCAN", "program": "The DFT code and BoltzTraP2 26.3.1", "known_error": "In our tests on 28 metals, its plasma frequencies missed the measured ones by 13% in the median and were mostly too high, most of all in the magnets Fe and FeSn, at 1.7 and 2.6 times the measured."}, "notes": ["BoltzTraP2 interpolated the bands from 338 irreducible k-points. The sums over the Fermi surface are at 300 K, without spin–orbit coupling. The plasma frequency is Drude's, unscreened. All electrons are taken to have one mean free path λ, which isn't calculated. Correlations that make electrons heavier are left out."], "values": {"plasma_frequency_eV": 4.1, "rms_fermi_velocity_1e5_m_per_s": 4.76, "resistivity_times_mean_free_path_1e-16_ohm_m2": 14.9, "lowest_plasma_frequency_eV": 3.79, "highest_plasma_frequency_eV": 4.25, "resistivity_times_mean_free_path_along_best_axis_1e-16_ohm_m2": 14.3, "resistivity_times_mean_free_path_along_worst_axis_1e-16_ohm_m2": 16.3}, "structure": {"cell": {"a": 4.506, "c": 13.685}, "sites": [["Hf", "8g", 0, 0.5, 0.1243], ["Ru", "2a", 0, 0, 0], ["Ir", "2b", 0, 0, 0.5], ["Ir", "4e", 0, 0, 0.2361]], "relaxed_in": "r²SCAN", "starting_structure": "a calculated one from the Alexandria database"}, "ground_state": {"method": "r²SCAN", "program": "dft", "energy_above_hull_meV_per_atom": 74, "magnetic_order": "none"}, "notes_on_the_results": {"notes": ["The plasma frequency is 4.25 eV in the ab plane and 3.79 along c, with a root mean square of 4.10. On their own k-mesh, these sums have 0.49 states per eV and atom at the Fermi level.", "The resistivity times λ is 14.3 × 10⁻¹⁶ Ω m² in the ab plane and 16.3 along c, with a harmonic mean of 14.9."]}, "run_times": {"this_property": ["r²SCAN single point with band energies, 2 runs (8 atoms, 288 k-points): 21 s (bands at 60 k-points) and 22 s (bands at 161 k-points) on 4 vCPUs (Intel Xeon).", "r²SCAN single point with band energies, 3 runs (8 atoms, 288 k-points): from 10 s to 25 s (both of those: bands at 320 k-points) on 16 vCPUs, summing to 49 s.", "BoltzTraP2, band interpolation and Boltzmann transport, 3 runs (8 atoms, 7 bands): from 7 s (60 irreducible k-points) to 7 s (338 irreducible k-points) on 4 vCPUs (AMD EPYC), summing to 21 s.", "Together these used 17 vCPU-minutes."]}}